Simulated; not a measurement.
{"formula": "YMn3Ni2", "space_group": "Amm2", "property": "magnetic ground state among collinear orders", "method": {"name": "r²SCAN", "program": "dft", "known_error": "On metals of V to Ni other than oxides and halides in our tests, it told rightly whether a magnet has a net moment or is an antiferromagnet in 82 of 96, made strong magnets' net moments 14% too large on average, and gave moments to 13 of 22 that have no magnetic order. Its competing phases and elements may have used any of our builds. Put on one zero, their energies agreed within 0.13 meV per atom in nine of ten, but about one magnetic run in fifty ended in another state."}, "notes": ["The moments are spins alone, and a site's is that within a sphere whose radius is about 0.4 of its atom's shortest bond.", "A label such as Mn2 counts that element's sites, in the structure's order.", "Plain r²SCAN's moments in the antiferromagnetic metals that we tested were about right where the measured ones are large, but 1 to 2 μB too high where those are about 2 μB or less. Plain r²SCAN also gives moments, small or large, to many metals that have no magnetic order.", "r²SCAN's large moments on Mn made several metals' volumes over 5% too large in our tests."], "caution": "Some of these results are doubtful; see the notes after them.", "values": {"magnetic_order": "antiferromagnetic", "kind_of_order_is_decided_in_this_method": false, "net_moment_μB_per_formula_unit": 0.0, "site_moments_μB": {"Y": [0.08, -0.08], "Mn2": [3.6, -3.6], "Mn1": [3.57, -3.57], "Ni": [0.25, -0.25]}, "list_of_orders": [{"order": "the ground state's order (spins opposed in 2/3 of the Mn–Mn pairs at 2.63 Å, none at 4.00 Å and 1/3 at 4.56 Å)", "energy_meV_per_magnetic_atom": -37}, {"order": "spins opposed in 2/3 of the Mn–Mn pairs at 2.63 Å, none at 4.00 Å and 2/3 at 4.56 Å", "energy_meV_per_magnetic_atom": -32}, {"order": "parallel spins", "energy_meV_per_magnetic_atom": 0}, {"order": "spins opposed in 1/3 of the Mn–Mn pairs at 2.63 Å, none at 4.00 Å and 2/3 at 4.56 Å", "energy_meV_per_magnetic_atom": 11.1}]}, "structure": {"cell": {"a": 4.061, "b": 9.03, "c": 5.124}, "sites": [["Y", "2a", 0, 0, 0], ["Mn", "2b", 0.5, 0, 0.4941], ["Mn", "4e", 0.5, 0.248, 0.263], ["Ni", "4d", 0, 0.1656, 0.5161]], "relaxed_in": "r²SCAN", "starting_structure": "a calculated one from the Alexandria database"}, "ground_state": {"method": "r²SCAN", "program": "dft", "energy_above_hull_meV_per_atom": 11}, "notes_on_the_results": {"notes": ["By their coarse meshes of k-points, the list's energies can be several meV off.", "The crystal's relaxation began in space group Cmmm with 6 atoms in the primitive cell, and didn't keep that symmetry.", "The magnetic order is undecided, since the lowest states are too close to rank with confidence. One of them has a net moment of 3.3 μB per formula unit, and the values are for another. Spins are opposed in all of the Mn1–Mn2 pairs at 2.53 Å and in all of the Mn2–Mn2 pairs at 2.56 Å. The spins form (001) layers 1.2 to 1.4 Å apart, two up and two down.", "This is the lowest state found from nine collinear starts. The list's distances and energies, per Mn, are from rougher runs with fewer k-points, on the structure relaxed from parallel spins. With the two compared states relaxed and with the full k-points, this state lies 59 meV per Mn below parallel spins. The list leaves out further states, from +21 up.", "By our own fit to the orders' energies, the couplings compete. So a non-collinear order, which this search leaves out, is likely to be lower.", "The starting and relaxed structures are both distorted forms of one more symmetric crystal, but about different axes of it. The given structure, and any values by direction, are those of one domain of that distortion. A mixture of domains, or warmth, could average the distortion out."]}}